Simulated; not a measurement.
{"formula": "TiCoRuAl", "space_group": "F-43m", "property": "Seebeck coefficient against doping and temperature", "of": {"carriers": "holes"}, "method": {"name": "Boltzmann equation at a constant relaxation time, on HSE06's bands with spin–orbit coupling", "program": "The DFT code and BoltzTraP2 26.3.1", "known_error": "In our tests on five undoped semimetals at 300 K, it had the wrong sign in two, and missed the measured coefficients by 8 to 79 μV/K, while it gave another, Fe₂VAl, a false gap of about 1 eV. In later tests with the DFT code on ScAs and WSi₂, whose bands overlap by over 1 eV, it had the right signs, and missed their small coefficients by up to 7 μV/K. In our tests on 16 doped crystals with gaps under 1 eV in r²SCAN, it missed 66 measured coefficients by 20 μV/K in the median, and nine in ten by under 70. Our tests had bands that were fitted to HSE06's levels at fewer k-points."}, "notes": ["In an intermetallic compound of a transition metal, HSE06 can make the gap far too wide.", "Each mass is that of one parabolic band with as many holes and the same conductivity or Seebeck coefficient. Those are of the holes alone, and count the undoped crystal's own among them.", "While one sign of carrier conducts, the coefficient depends on how the relaxation time changes with energy, and not on its length. The second set of values has scattering in proportion to the density of states, which in doped crystals missed measurements by more, nearly always falling short, and sometimes had the wrong sign.", "Doping only moves the Fermi level in the static crystal's bands, which is crude at 10²¹ per cm³. Phonon drag and polarons are left out, and whether the crystal can be so doped or so heated isn't calculated.", "The remaining notes are on the crystal's structure and ground state.", "In an intermetallic compound, boride, carbide or silicide of a transition metal, the gap in r²SCAN can be too wide as well as too narrow."], "caution": "Some of these results are doubtful; see the notes after them.", "structure": {"cell": {"a": 5.917}, "sites": [["Ti", "4a", 0, 0, 0], ["Co", "4c", 0.25, 0.25, 0.25], ["Ru", "4d", 0.75, 0.75, 0.75], ["Al", "4b", 0.5, 0.5, 0.5]], "relaxed_in": "r²SCAN", "starting_structure": "a calculated one, made by putting other elements into a structure from the Materials Project or the Crystallography Open Database and relaxing it with the learned potential PET-OMat"}, "values": {"net_doping_per_cm3": [1e+18, 1e+19, 1e+20, 1e+21], "seebeck_coefficient_microvolt_per_K": {"300 K": [482, 289, 125, 33], "600 K": [578, 388, 202, 70], "900 K": [209, 415, 257, 109]}, "seebeck_coefficient_with_scattering_by_density_of_states_microvolt_per_K": {"300 K": [409, 220, 81, 10], "600 K": [515, 321, 144, 21], "900 K": [426, 370, 189, 37]}, "conductivity_over_relaxation_time_1e18_per_ohm_m_s": {"300 K": [0.066, 0.66, 6.6, 54], "600 K": [0.065, 0.64, 6.3, 53], "900 K": [0.22, 0.64, 6.0, 50]}, "undoped_seebeck_coefficient_microvolt_per_K": {"600 K": 108, "900 K": 95}, "undoped_seebeck_coefficient_with_scattering_by_density_of_states_microvolt_per_K": {"600 K": 604, "900 K": 410}, "undoped_conductivity_over_relaxation_time_1e18_per_ohm_m_s": {"600 K": 0.0087, "900 K": 0.2}, "undoped_carriers_of_each_sign_per_cm3": {"600 K": 8.1e+16, "900 K": 2.1e+18}, "fermi_level_below_the_valence_band_top_eV": {"300 K": [-0.07, -0.01, 0.08, 0.33], "600 K": [-0.21, -0.09, 0.05, 0.31], "900 K": [-0.3, -0.19, 0.0, 0.29]}, "conductivity_mass_in_electron_masses": {"300 K": [0.42, 0.43, 0.43, 0.52], "600 K": [0.44, 0.44, 0.45, 0.53], "900 K": [0.47, 0.47, 0.47, 0.56]}, "seebeck_mass_in_electron_masses": {"300 K": [0.91, 0.94, 1.0, 1.1], "600 K": [1.0, 1.0, 1.1, 1.2], "900 K": [1.1, 1.1, 1.1, 1.3]}, "highest_power_factor_over_relaxation_time_1e10_W_per_m_K2_s": {"300 K": 10, "600 K": 29, "900 K": 60}, "doping_at_that_power_factor_per_cm3": {"300 K": 1e+20, "600 K": 3e+20, "900 K": 1e+21}, "seebeck_coefficient_at_that_power_factor_microvolt_per_K": {"300 K": 121, "600 K": 133, "900 K": 109}, "gap_of_these_bands_eV": 0.8}, "ground_state": {"method": "r²SCAN", "program": "dft", "energy_above_hull_meV_per_atom": 0, "magnetic_order": "none"}, "notes_on_the_results": {"notes": ["HSE06's levels were calculated at every k-point. A rough fit to them, from r²SCAN's bands, served only to choose the first of those k-points.", "The bands have a gap of 0.80 eV, against a gap of 0.14 eV in r²SCAN with spin–orbit coupling.", "Within 0.3 eV of their top, the valence bands have maxima at Γ (one valley, shared by 2 bands) and at Γ (one valley, 0.05 eV lower).", "The sums count the calculated bands' states within 1.2 eV of the band edges, with BoltzTraP2's limit on the Fermi function's argument (fd._FD_XMAX) set to 60. For the second set, our script finds the mean squared velocity at each energy in bins of 0.005 meV, on up to eight randomly shifted k-meshes.", "BoltzTraP2 interpolated the bands from 207 k-points that symmetry leaves distinct, and misses further points near the edges by about 1 meV. As a check, the sums were repeated with those further points in the interpolation, with other random shifts. That changes the given tables of Seebeck coefficients and conductivities by 1% or less, with a coefficient's size taken as at least 86 μV/K and at most 500.", "The undoped crystal's own electrons and holes change the coefficient by 10 μV/K or more up to 10¹⁹ per cm³ at 900 K, and the second set's often at heavier doping and lower temperature too. Those values hang on the gap, and on giving electrons and holes the same relaxation time.", "The undoped values hang on the gap, and the coefficient above all on the assumption that electrons and holes have the same relaxation time. At 600 K they hold only for a perfect crystal, since a real one's defects can outnumber so few carriers. At 300 K so few carriers cross the gap that they aren't given.", "The highest power factor is sought among the dopings of 10¹⁷ to 10²¹ per cm³ that give the coefficient the carriers' own sign, and leave the Fermi level within 0.5 eV of the gap. At 900 K it is still rising at one of those limits."]}, "run_times": {"this_property": ["r²SCAN+SOC single point with band energies, 8 runs (4 atoms, 7×7×7 k-mesh): from 7 s (bands at 10 k-points) to 14 s (bands at 83 k-points) on 4 vCPUs (AMD EPYC), summing to 73 s.", "Gaussian-process model of a hybrid's correction to the bands, 4 runs: 2 to 3 s each on 4 vCPUs, summing to 9 s.", "HSE06+SOC single point with band energies, 3 runs (4 atoms, 5×5×5 k-mesh, light settings): from 17 s (bands at 20 k-points) to 36 s (bands at 28 k-points) on 16 vCPUs (AMD EPYC), summing to 80 s.", "HSE06+SOC single point with band energies, 2 runs (4 atoms, 5×5×5 k-mesh, light settings): 1.9 min (bands at 5 k-points) and 16 min (bands at 249 k-points) on 16 vCPUs (Intel Xeon).", "BoltzTraP2, band interpolation and Boltzmann transport, 2 runs (4 atoms, 12 bands): 59 s (235 irreducible k-points) and 69 s (207 irreducible k-points) on 4 vCPUs (AMD EPYC).", "BoltzTraP2, band interpolation and search for valleys (4 atoms, 12 bands, 207 irreducible k-points): 51 s on 4 vCPUs (AMD EPYC).", "Together these used 5.4 vCPU-hours."]}}